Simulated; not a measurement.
{"formula": "Sr3Au4Al7", "space_group": "C2/m", "property": "Mössbauer parameters", "of": {"nucleus": "197Au"}, "method": {"name": "r²SCAN", "program": "dft", "known_error": "Those of linear gold(I) were 11 to 38% too small, and those of square-planar gold(III) up to 1.9 mm/s off, most of all where the measured one is near zero."}, "notes": ["Spin–orbit coupling is left out, which can move the gradients at and beside Au. In our tests it moved some heavy elements' by next to nothing, and Bi's in Bi₂Se₃ by over half.", "The line was fitted to shifts from −1.47 to +2.45 mm/s, so one outside that range may be further off."], "structure": {"cell": {"a": 16.396, "b": 4.41, "c": 10, "beta": 125.71}, "sites": [["Sr", "2a", 0, 0, 0], ["Sr", "4i", 0.3032, 0, 0.3063], ["Au", "4i", 0.1215, 0, 0.8425], ["Au", "4i", 0.3421, 0, 0.7098], ["Al", "2c", 0, 0, 0.5], ["Al", "4i", 0.1421, 0, 0.4157], ["Al", "4i", 0.3215, 0, 0.98], ["Al", "4i", 0.4997, 0, 0.7038]], "relaxed_in": "r²SCAN", "starting_structure": "a calculated one from the Alexandria database"}, "values": {"sites": {"Au1": {"isomer_shift_mm_per_s": null, "quadrupole_splitting_mm_per_s": -1.51, "Vzz_1e21_V_per_m2": -13.5, "asymmetry": 0.61, "Vzz_axis": "along b"}, "Au2": {"isomer_shift_mm_per_s": null, "quadrupole_splitting_mm_per_s": 1.53, "Vzz_1e21_V_per_m2": 14.0, "asymmetry": 0.45, "Vzz_axis": "towards a neighbouring Al"}}}, "ground_state": {"method": "r²SCAN", "program": "dft", "energy_above_hull_meV_per_atom": 58, "magnetic_order": "none"}, "notes_on_the_results": {"notes": ["The parameters are for atoms at rest. Velocities are for the γ ray of 77.3 keV. The splitting has the sign of eQVzz, for the ground level's tabulated quadrupole moment Q of +547 mb (Stone, IAEA, INDC(NDS)-0833, 2021). A site's number counts its element's sites in the structure's order.", "At Au1 the isomer shift comes out as +4.84 mm/s.", "At Au2 the isomer shift comes out as +5.10 mm/s.", "By Löwdin's projections in the DFT code, Au1's d orbitals hold 9.55 electrons, and dxy + dx²−y² − (dxz + dyz)/2 − dz² is +0.03, with z along the axis of Vzz; Au2's d orbitals hold 9.57 electrons, and dxy + dx²−y² − (dxz + dyz)/2 − dz² is −0.04, with z along the axis of Vzz. These counts move charge from anions to cations, so they compare only between sites with like neighbours, and to about 0.03 electron. A positive imbalance makes Vzz more positive, but uneven p orbitals, which aren't counted, often outweigh it.", "The isomer shift is against a source in Pt, from the density at the nucleus by a straight line that is fitted to the measured shifts of 12 sites. It misses those by nearly a fifth of their range, so the shift isn't given as a value."]}, "run_times": {"this_property": ["r²SCAN single point with electric field gradients (14 atoms, 675 k-points): 3.6 min on 4 vCPUs (Intel Xeon).", "r²SCAN single point with electric field gradients on a coarser k-mesh as a check (14 atoms, 324 k-points): 55 s on 4 vCPUs (Intel Xeon).", "r²SCAN single point (14 atoms, 324 k-points): 15 s on 16 vCPUs (AMD EPYC).", "Together these used 22 vCPU-minutes."]}}